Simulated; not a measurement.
{"formula": "ScZrCu2", "space_group": "Pm", "property": "relaxed structure and formation energy", "method": {"name": "r²SCAN", "program": "dft", "known_error": "On alloys and other crystals with few anions or none in our tests, it missed measured formation enthalpies by 0.05 eV per atom and volumes by 1.5% on average. Its competing phases and elements may have used any of our builds. Put on one zero, their energies agreed within 0.13 meV per atom in nine of ten, but about one magnetic run in fifty ended in another state."}, "notes": ["A learned potential took the relaxation's first steps, and DFT finished it. No distortion of lower symmetry was looked for, except any that an order of spins or orbitals brings, so the crystal may be unstable against one.", "The hull is built from a list of measured and predicted phases of these elements, in the same method. Most of those were relaxed by a learned potential and then loosely by DFT, which in a few left the potential's cell as it was.", "In our tests the cohesive energies of 22 transition metals missed by 0.4 eV per atom on average, and a compound carries its elements' errors in proportion.", "The states at the Fermi level are averaged over about 0.1 eV.", "A label such as Cu1 counts that element's sites, in the structure's order.", "The formation energy is relative to hcp Sc (ferromagnetic in r²SCAN, unlike the real metal; the moments lower that metal by about 40 meV per Sc atom), ω-Zr (lower in r²SCAN than its usual form) and fcc Cu.", "Our list of phases has no other structure of this formula, so none was compared."], "structure": {"cell": {"a": 3.295, "b": 4.306, "c": 4.946, "beta": 98.56}, "sites": [["Sc", "1a", 0, 0, 0], ["Zr", "1b", 0.1885, 0.5, 0.5578], ["Cu", "1a", 0.6285, 0, 0.442], ["Cu", "1b", 0.5494, 0.5, 0.1179]], "relaxed_in": "r²SCAN", "before_relaxation": {"source": "a calculated one from the Alexandria database", "space_group": "Pm", "cell": {"a": 3.317, "b": 4.334, "c": 4.984, "beta": 98.85}, "sites": [["Sc", "1a", 0, 0, 0], ["Zr", "1b", 0.1892, 0.5, 0.5615], ["Cu", "1a", 0.6308, 0, 0.4436], ["Cu", "1b", 0.5477, 0.5, 0.1187]]}}, "values": {"formation_energy_eV_per_atom": -0.188, "energy_above_hull_meV_per_atom": 29, "cohesive_energy_eV_per_atom": 4.56, "band_gap_eV": 0.0, "states_at_fermi_level_per_eV_per_atom": 0.56, "unenhanced_sommerfeld_coefficient_mJ_per_K2_per_mol_of_atoms": 1.32, "density_g_per_cm3": 6.3, "volume_Å3_per_atom": 17.35, "magnetic_order": "none", "dimensions_of_bonding": 3, "is_polar": true, "nearest_neighbours_Å": {"Zr–Cu": 2.63, "Sc–Cu": 2.66}, "neighbours": {"Sc": "7 Cu at 2.66 to 2.85 Å, 4 Zr (2 at 3.20 and 2 at 3.48 Å) and 2 Sc at 3.29 Å", "Zr": "7 Cu at 2.63 to 2.85 Å, 4 Sc (2 at 3.20 and 2 at 3.48 Å) and 2 Zr at 3.29 Å", "Cu1": "3 Sc (1 at 2.66, 1 at 2.78 and 1 at 2.85 Å), 2 Cu at 2.67 Å and 4 Zr (2 at 2.70 and 2 at 2.84 Å)", "Cu2": "3 Zr (1 at 2.63, 1 at 2.79 and 1 at 2.85 Å), 2 Cu at 2.67 Å and 4 Sc (2 at 2.73 and 2 at 2.82 Å)"}, "lowest_mixture_of_other_formulas": [{"formula": "ScCu", "space_group": "Pm-3m", "share_of_atoms": 0.5, "formation_energy_eV_per_atom": -0.27, "structure_is_from": "the Materials Project"}, {"formula": "Zr7Cu10", "space_group": "Cmce", "share_of_atoms": 0.327, "formation_energy_eV_per_atom": -0.183, "structure_is_from": "the Materials Project"}, {"formula": "Zr2Cu", "space_group": "I4/mmm", "share_of_atoms": 0.173, "formation_energy_eV_per_atom": -0.128, "structure_is_from": "the Materials Project"}], "energy_above_that_mixture_meV_per_atom": 29}, "notes_on_the_results": {"notes": ["No lower state came from starting with parallel or opposed spins."]}, "run_times": {"relaxation_and_ground_state": ["The learned potential PET-MAD, first guess at the structure, which DFT may not use (4 atoms): 13 s on 4 vCPUs (AMD EPYC).", "r²SCAN single point, 11 runs: from 13 s (4 atoms, 432 k-points, light settings) to 2.5 min (8 atoms, 216 k-points, spin-polarised, light settings) on 4 vCPUs (Intel Xeon), summing to 7.7 min.", "r²SCAN relaxation, 3 runs (4 atoms): from 39 s (528 k-points, spin-polarised, 10 steps) to 76 s (2,880 k-points, 6 steps) on 16 vCPUs, summing to 3.0 min.", "r²SCAN relaxation (4 atoms, 528 k-points, 2 steps): 28 s on 4 vCPUs (Intel Xeon).", "r²SCAN single point with band energies (4 atoms, 648 k-points, bands at 825 k-points): 18 s on 16 vCPUs (Intel Xeon).", "Together these used 87 vCPU-minutes."]}}